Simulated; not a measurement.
{"formula": "BaSn2S3", "space_group": "P2_1/m", "property": "spin–orbit splittings at the band edges", "method": {"name": "r²SCAN with spin–orbit coupling", "program": "dft", "known_error": "In our tests on 11 semiconductors with no atom heavier than tellurium, r²SCAN's split-off energies were typically 5% under the measured ones (in Carrier and Wei, arXiv:cond-mat/0403409), while its gaps are usually too narrow, and its spin splittings have had only one test against measurement (Sakano et al., arXiv:1205.3005)."}, "notes": ["The bands, and so the gap, were made self-consistent with spin–orbit coupling, with no atom moved.", "The crystal has an inversion, which with time reversal keeps every level twofold, so no band's spins are split.", "Coordinates of k are in the reciprocal axes of the conventional cell.", "The remaining notes are on the crystal's structure and ground state.", "The gap in r²SCAN+rVV10 is typically 20 to 30% too narrow, by our tests."], "caution": "The crystal's structure or ground state is in some doubt; see the notes after the results.", "structure": {"cell": {"a": 6.162, "b": 13.522, "c": 11.844, "beta": 100.9}, "sites": [["Ba", "2e", 0.1207, 0.25, 0.476], ["Ba", "4f", 0.2067, 0.0782, 0.871], ["Sn", "2e", 0.6169, 0.25, 0.7933], ["Sn", "2e", 0.8427, 0.25, 0.1009], ["Sn", "4f", 0.2212, 0.5511, 0.4488], ["Sn", "4f", 0.4547, 0.1142, 0.2266], ["S", "2e", 0.2484, 0.25, 0.0701], ["S", "2e", 0.5725, 0.25, 0.3785], ["S", "2e", 0.9597, 0.25, 0.7174], ["S", "4f", 0.0876, 0.0792, 0.2897], ["S", "4f", 0.2576, 0.6069, 0.0505], ["S", "4f", 0.408, 0.0714, 0.6138]], "relaxed_in": "r²SCAN+rVV10", "starting_structure": "a measured one from the Crystallography Open Database"}, "values": {"r²SCAN_gap_without_the_coupling_eV": 1.55, "r²SCAN_gap_with_the_coupling_eV": 1.54, "valence_top_at": "zone-boundary point k = (0.5, 0, −0.5)", "conduction_bottom_at": "zone-boundary point k = (0.5, 0, −0.5)", "valence_spin_splitting_meV": 0, "valence_spin_splitting_coefficient_α_eV_Å": 0, "conduction_spin_splitting_meV": 0, "conduction_spin_splitting_coefficient_α_eV_Å": 0}, "ground_state": {"method": "r²SCAN+rVV10", "program": "dft", "energy_above_hull_meV_per_atom": 0, "magnetic_order": "none"}, "notes_on_the_results": {"notes": ["Without the coupling, neither edge is a threefold level that lies clear of the other bands, so no split-off energy is given.", "The remaining notes are on the crystal's structure and ground state.", "Learned potentials relaxed some other structures of this formula and put them higher, and DFT didn't calculate them, so one may still be lower."]}, "run_times": {"this_property": ["r²SCAN single point (36 atoms, 12 k-points): 25 s on 4 vCPUs (AMD EPYC).", "r²SCAN single point (36 atoms, 54 k-points): 19 s on 16 vCPUs (AMD EPYC).", "r²SCAN single point with band energies, 2 runs (36 atoms, 12 k-points): 23 s (bands at 25 k-points) and 42 s (bands at 48 k-points) on 16 vCPUs (AMD EPYC).", "r²SCAN+SOC single point with band energies (36 atoms, 12 k-points, with a search for the band edges over many further k-points): 78 s on 16 vCPUs (AMD EPYC).", "Together these used 45 vCPU-minutes."]}}